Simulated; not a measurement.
{"property": "how strain changes a point defect's energies", "host": "zinc-blende GaSb", "formula": "GaSb", "defect": "Te on a site of Sb paired with a vacancy of Sb", "symbol": "Te_Sb–v_Sb", "method": "Plane-wave PAW DFT, in a supercell of 256 sites with one k-point away from Γ, Gaussian smearing of 0.01 eV and no symmetry, at 0 K and without vibrations, dispersion or spin–orbit coupling. Each charge starts from its own lowest site, structure and spin, which a search of many sites, rebonded shapes and random moves had found in r²SCAN and HSE06, without strain and with an older build. Other low shapes or spins were tried again here, and any that came lower was taken. HSE06 relaxed the atoms to 0.005 eV/Å without strain, and to 0.01 at each strain of the series. DD-r²SCAN and r²SCAN each moved the atoms again, without strain. Each method has its own lattice and elastic constants, and its cutoff's middle is 390 eV in HSE06, 450 eV in DD-r²SCAN and 450 eV in r²SCAN. DD-r²SCAN is a dielectric-dependent global hybrid on r²SCAN, whose 6.5% of exact exchange is the inverse of r²SCAN's optical permittivity. Each relaxed cell was searched for lower electronic states. A strained one starts from the unstrained structure and magnetic order, so another form may come lower under strain. Dipoles come from the stress less the perfect supercell's, averaged over the defect's own symmetry. Charged formation energies have Kumagai and Oba's correction, with r²SCAN's static permittivity and its slope in the strain. Their dipoles take the band edge's own slope, in place of the program's estimated offset.", "known_error": "Against measurements, and as a share of their mean size, HSE06 missed the volumes of 12 dopants in Si, Ge, GaAs and diamond by 20% on average, the pressure shifts of 16 levels in Si, Ge, GaAs and InP by 19%, and the traceless dipoles of 6 defects in Si and diamond by 26%, with every clear sign right. Most of those levels' shifts are largely the band's own. No other host was checked, and so no oxide or nitride.", "definitions": "Strain and stress are positive in tension. The conventional cell's a lies along x and its b in the plane of x and y, and tensors are listed as xx, yy, zz, yz, xz and xy. The elastic dipole is minus the formation energy's slope in the strain, with the atoms' chemical potentials fixed. The relaxation volume is that energy's slope in the pressure, where 1 Å³ is 6.24 meV/GPa. It's the crystal's change of volume at a fixed number of sites. An atom's listed neighbours are only its nearest, and may leave out bonds that are over about a tenth longer. So these volumes and the series leave out the new site that a vacancy's atom may take elsewhere, which its formation volume and enthalpy would include. A charged defect's values depend on where its electrons go, and have the Fermi level tied to the valence band's top unless they name the conduction band. Where a strain splits either edge, dipoles and slopes take its mean, while the series takes the highest valence state and the lowest conduction one. Under biaxial strain the crystal is a film on the named plane with a free face, and under uniaxial stress a bar along the named direction with free sides, both by linear elasticity. Slopes are for the printed orientation under each equivalent plane or direction. The series takes at each sign the one that lowers the energy most, as if the defect could turn.", "notes": ["By the search it can also take the charge 0 and +2, at which it wasn't strained.", "In HSE06 an atom of the charge -2 moved 2.1 Å from the structure that the search had found."], "host_crystal": {"space_group": "F-43m", "a_b_c_Å": {"HSE06": [6.141, 6.141, 6.141], "DD-r²SCAN": [6.122, 6.122, 6.122], "r²SCAN": [6.132, 6.132, 6.132]}, "volume_per_atom_Å3": {"HSE06": 28.94, "DD-r²SCAN": 28.68, "r²SCAN": 28.82}, "bulk_modulus_GPa": {"HSE06": 54, "DD-r²SCAN": 55, "r²SCAN": 54}, "elastic_constants_in_HSE06_GPa": {"C11": 87, "C12": 37, "C44": 44}, "band_gap_eV": {"HSE06": 0.73, "DD-r²SCAN": 0.73, "r²SCAN": 0.42}, "gap_under_pressure_meV_per_GPa": {"HSE06": 153.1, "DD-r²SCAN": 145.1, "r²SCAN": 141.1}, "dipole_to_add_per_unit_charge_for_the_conduction_band_in_HSE06_eV": [8.2, 8.2, 8.2, 0.0, 0.0, 0.0]}, "states": [{"charge": -2, "net_spin_μB": 0, "structure_in_HSE06": {"point_group_within_0.04_Å": "m", "in_words": "One Te has 3 Ga at 2.69 to 2.70 Å, and lies on a site of Sb, which in the perfect crystal has 4 neighbours at a mean 2.66 Å. One Ga lies between the sites, with 3 Ga at 2.45 Å. A site of Ga, which in the perfect crystal has 4 neighbours at a mean 2.66 Å, is empty, with 2 Sb at 2.32 Å and 1 Te at 2.56 Å from its middle. A site of Sb, which in the perfect crystal has 4 neighbours at a mean 2.66 Å, is empty, with 3 Ga at 2.52 to 2.57 Å from its middle. The host's other largest moves are Sb by 0.35 Å and Sb by 0.35 Å.", "nearest_atoms_Å": ["Te -0.32 1.92 1.92", "Ga -0.52 -1.30 -1.30", "Sb 2.50 1.76 -0.94", "Sb 2.50 -0.94 1.76", "Ga 1.21 -2.52 -2.52", "Ga -1.75 0.44 -2.52", "Ga -1.75 -2.52 0.44", "Ga -1.90 3.55 0.47", "Ga -1.90 0.47 3.55", "Ga 1.16 3.52 3.52"]}, "Bader_charges_and_volumes_in_HSE06": "Te -0.56 e and 43.0 Å³; Ga +0.16 e and 27.1 Å³; the perfect host's Ga +0.44 e and 20.6 Å³; the perfect host's Sb -0.44 e and 37.3 Å³", "elastic_dipole_eV": {"HSE06": [-6.5, -5.6, -5.6, -1.5, -2.6, -2.6], "DD-r²SCAN": [-7.1, -6.0, -6.0, -1.7, -2.7, -2.7], "r²SCAN": [-7.2, -6.2, -6.2, -1.6, -2.7, -2.7]}, "relaxation_volume_Å3": {"HSE06": -17.6, "DD-r²SCAN": -18.5, "r²SCAN": -19.5}, "relaxation_volume_with_the_Fermi_level_at_the_conduction_band_Å3": {"HSE06": -66.7, "DD-r²SCAN": -65.0, "r²SCAN": -64.7}, "slopes_of_the_formation_energy": {"meV_per_%_of_biaxial_strain": {"(0 0 1), (0 1 0)": {"HSE06": 74, "DD-r²SCAN": 80, "r²SCAN": 81}, "(1 0 0)": {"HSE06": 56, "DD-r²SCAN": 60, "r²SCAN": 62}}, "meV_per_%_of_strain_under_uniaxial_stress": {"[1 1 0], [1 0 1]": {"HSE06": 63, "DD-r²SCAN": 66, "r²SCAN": 67}, "[1 -1 0], [1 0 -1]": {"HSE06": 9, "DD-r²SCAN": 11, "r²SCAN": 12}, "[0 1 1]": {"HSE06": 42, "DD-r²SCAN": 46, "r²SCAN": 47}, "[0 1 -1]": {"HSE06": 12, "DD-r²SCAN": 12, "r²SCAN": 14}}}}], "agreement_of_the_methods": "Each of the defect's volumes and slopes has 3 methods. Of the 8 that aren't close to zero, they agree on every sign, and their range is a median 9% of the largest size.", "series_in_HSE06": {"hydrostatic_pressure": {"volume_change_%": [-1.5, 0.0, 1.5], "pressure_GPa": [0.83, 0.0, -0.77], "band_gap_eV": [0.858, 0.734, 0.612], "charge_-2": {"change_in_formation_energy_meV": [-101, 0, 80], "mean_distance_from_Te_to_its_3_nearest_Ga_Å": [2.684, 2.695, 2.706], "mean_distance_from_an_empty_site_of_Sb_to_its_neighbours_less_any_that_has_left_its_site_Å": [2.516, 2.534, 2.551]}}, "biaxial_strain_on_(0 0 1)_unless_another_is_named": {"strain_%": [-2.0, -1.0, 0.0, 1.0, 2.0], "stress_GPa": [-2.0, -0.96, 0.0, 0.9, 1.73], "volume_change_per_unit_strain": 1.16, "band_gap_eV": [0.836, 0.788, 0.734, 0.565, 0.399], "rise_of_the_valence_top_beyond_its_mean_slope_meV": [84, 40, 0, 73, 143], "what_spin–orbit_coupling_would_add_to_that_rise_meV": [4, 1, 0, -33, -59], "charge_-2": {"plane": ["(0 0 1)", "(0 0 1)", null, "(1 0 0)", "(1 0 0)"], "change_in_formation_energy_meV": [-384, -171, 0, -101, -215], "mean_distance_from_Te_to_its_3_nearest_Ga_Å": [2.677, 2.687, 2.695, 2.703, 2.71], "mean_distance_from_an_empty_site_of_Sb_to_its_neighbours_less_any_that_has_left_its_site_Å": [2.501, 2.518, 2.534, 2.546, 2.56]}}, "uniaxial_stress_along_[1 1 0]_unless_another_is_named": {"strain_%": [-1.0, 0.0, 1.0], "stress_GPa": [-0.93, 0.0, 0.88], "volume_change_per_unit_strain": 0.56, "band_gap_eV": [0.717, 0.734, 0.653], "rise_of_the_valence_top_beyond_its_mean_slope_meV": [61, 0, 34], "what_spin–orbit_coupling_would_add_to_that_rise_meV": [-27, 0, -6], "charge_-2": {"direction": ["[1 1 0]", null, "[1 -1 0]"], "change_in_formation_energy_meV": [-195, 0, -61], "mean_distance_from_Te_to_its_3_nearest_Ga_Å": [2.689, 2.695, 2.697], "mean_distance_from_an_empty_site_of_Sb_to_its_neighbours_less_any_that_has_left_its_site_Å": [2.522, 2.534, 2.537]}}}, "run_times": ["r²SCAN relaxation and search for lower states of the perfect supercell, in the DFT code (256 atoms): 336 s on 32 vCPUs (Intel Xeon).", "r²SCAN relaxation, in the DFT code, 2 runs (255 atoms): 600 to 658 s each on 32 vCPUs (AMD EPYC 9755, Intel Xeon 6975P-C).", "HSE06 relaxation and search for lower states of the perfect supercell, in the DFT code (256 atoms): 101 s on one H100.", "HSE06 relaxation and search for lower states, in the DFT code (255 atoms): 134 s on one H100.", "HSE06 relaxations and searches for lower states under strain of the perfect supercell, in the DFT code, 5 runs (256 atoms): 193 to 389 s each on one H100.", "HSE06 relaxations and searches for lower states under strain, in the DFT code (255 atoms): 857 s on one H100.", "DD-r²SCAN relaxation and search for lower states of the perfect supercell, in the DFT code (256 atoms): 137 s on one H100.", "DD-r²SCAN relaxation and search for lower states, in the DFT code (255 atoms): 138 s on one H100.", "r²SCAN relaxation and search for lower states, in the DFT code (255 atoms): 609 s on 32 vCPUs (AMD EPYC 9755)."]}